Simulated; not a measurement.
{"formula": "MgZnSe2", "space_group": "Pmc2_1", "property": "point defect", "of": {"defect": "Se on Zn's site"}, "method": {"name": "HSE06 supercell at one k-point, with the atoms held where r²SCAN+rVV10 left them after a search in PBEsol, and corrected for its size", "program": "VASP 6.6.1, with our DFT code for the band gap and the permittivities, and pydefect 0.10.1 for the correction"}, "notes": ["Charges from +4 to −2 were calculated, in a supercell of 48 atoms whose images lie 9.8 Å apart. There, at one mean-value k-point, away from Γ, VASP relaxed 29 defect structures with PBEsol, and then, with r²SCAN+rVV10, the best at each charge that the defect held. A relaxation stops, often at its first step in the second functional, once it is predicted to gain under 4 meV more in the first or 8 meV in the second, and that gain is counted. One that runs out of steps may have up to 50 meV left. The size correction (after Kumagai and Oba) uses a static permittivity of 7.6 to 8.1 by axis.", "Only the nearest neighbours are listed, so longer bonds may be left out.", "The remaining notes are on the crystal's structure and ground state.", "The gap in r²SCAN+rVV10 is typically 20 to 30% too narrow, by our tests."], "caution": "Some of these results are doubtful; see the notes after them.", "structure": {"cell": {"a": 4.081, "b": 7.11, "c": 6.685}, "sites": [["Mg", "2a", 0, 0.1706, 0], ["Zn", "2b", 0.5, 0.3363, 0.4994], ["Se", "2a", 0, 0.1738, 0.3841], ["Se", "2b", 0.5, 0.3436, 0.8662]], "relaxed_in": "r²SCAN+rVV10", "starting_structure": "a calculated one from the Alexandria database"}, "values": {"host_band_gap_eV": 3.0, "stable_charges": [2, 1, 0, -2], "transition_levels": [{"charges": "+2/+1", "above_valence_band_eV": 0.27, "below_conduction_band_eV": 2.73}, {"charges": "+1/0", "above_valence_band_eV": 0.66, "below_conduction_band_eV": 2.33}, {"charges": "0/-2", "above_valence_band_eV": 1.88, "below_conduction_band_eV": 1.12}]}, "ground_state": {"method": "r²SCAN+rVV10", "program": "our DFT code", "energy_above_hull_meV_per_atom": 27, "magnetic_order": "none"}, "notes_on_the_results": {"notes": ["VASP then ran HSE06 on five of the defect's structures and on the perfect cell, with the atoms held. Those are the states that were stable in r²SCAN or might become so, and the hybrid hasn't tested any other charge. The valence-band top is the perfect cell's highest level, moved by r²SCAN's step from its k-point to the true top, and the gap of 3.0 eV is HSE06's by our DFT code.", "As the Fermi level rises through the gap, the defect's charge goes from +2 to +1, then 0, then −2. (+2/+1) lies 0.27 eV above the valence-band top and 2.73 eV below the conduction-band bottom. (+1/0) lies 0.66 eV above the valence-band top and 2.33 eV below the conduction-band bottom. (0/−2) lies 1.88 eV above the valence-band top and 1.12 eV below the conduction-band bottom. It takes more than one electron at once (negative U), and there the charge −1 lies 0.11 eV higher.", "Counting from the valence-band top, the study from r²SCAN+rVV10's energies, in the same gap, has (+2/+1) at 0.27 eV; (+1/0) at 0.71 eV; (0/−2) at 1.80 eV.", "At a charge of +2, it has 4 Se at 2.53 to 2.64 Å, where Zn had 4 Se at 2.46 Å. At a charge of +1, with one unpaired electron and 86% of the atoms' spin on two Se, it has 4 Se at 2.51 to 2.99 Å, where Zn had 4 Se at 2.46 Å, and lies 0.5 Å off the site. At a charge of 0, it has 3 Se at 2.51 to 2.61 Å, where Zn had 4 Se at 2.46 Å (of which 1 Se is now 3.36 Å away), and lies 1.0 Å off the site. At a charge of −2, it has 2 Se at 2.57 to 2.77 Å and 2 Mg at 2.63 Å, where Zn had 4 Se at 2.46 Å (of which 2 Se are now 3.58 to 3.63 Å away), and lies 1.8 Å off the site, and one Se atom has moved 1.3 Å away from the defect's site.", "That near the valence-band top, and at so high a charge, (+2/+1) may not lie in the gap at all, given the error of the correction for the cell's size.", "HSE06 often makes so wide a gap too narrow, by a few tenths of an eV or, in the widest, by over 2 eV, so levels may lie further from one edge or both than is given, and one just inside the true gap may be missed.", "Another form of this crystal is 3 meV per atom lower, so this one may be unstable to a distortion that this supercell can't hold."], "on_the_method": {"known_error": "This sort of defect wasn't checked systematically, but donors' levels deeper than 0.1 eV were 0.3 eV from measured ones on average, and anion vacancies' 0.5 eV."}}, "run_times": {"this_property": ["Our DFT code, r²SCAN single point, 2 runs (8 atoms): 7 s (54 k-points) and 10 s (192 k-points) on 4 vCPUs (AMD EPYC).", "Our DFT code, r²SCAN single point with band energies, 2 runs (8 atoms, 54 k-points): 8 s (bands at 4 k-points) and 16 s (bands at 78 k-points) on 4 vCPUs (AMD EPYC).", "Our DFT code, HSE06 single point (8 atoms, 54 k-points): 43 s on 16 vCPUs (Intel Xeon).", "Our DFT code, r²SCAN single point with band energies (8 atoms, 108 k-points, bands at 4 k-points): 7 s on 4 vCPUs (AMD EPYC).", "Our DFT code, r²SCAN DFPT Γ-point phonons, permittivity and Born charges with their ground state (8 atoms, 90 k-points, further k-points of its own for the field's response): 95 s on 16 vCPUs (Intel Xeon).", "pydefect, finite-size charge corrections, 31 runs: 2 to 3 s each on 4 vCPUs (AMD EPYC), summing to 68 s.", "Its runs, timed or not, include those on the perfect crystal, and the semilocal search for the defect's structures."]}}